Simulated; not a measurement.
{"formula": "La2Ir5B4", "space_group": "Fmmm", "property": "electric field gradients and quadrupole couplings", "method": {"name": "r²SCAN", "program": "dft", "known_error": "These runs use's own PAW data, which differ from the ground state's."}, "notes": ["The gradients are for atoms at rest. Vzz is the tensor's principal value of largest size. A coupling is the size of eQVzz/h, for the isotope's tabulated quadrupole moment Q (Stone, IAEA, INDC(NDS)-0833, 2021). A site's number counts its element's sites in the structure's order.", "Spin–orbit coupling is left out, which can move the gradients at and beside Ir. In our tests it moved some heavy elements' by next to nothing, and Bi's in Bi₂Se₃ by over half."], "caution": "Some of these results are doubtful; see the notes after them.", "values": {"sites": {"La": {"Vzz_1e21_V_per_m2": -19.9, "asymmetry": 0.98, "isotope": "139La", "quadrupole_coupling_size_MHz": 99.0, "highest_NQR_line_MHz": 19.0}, "Ir1": {"Vzz_1e21_V_per_m2": -22.2, "asymmetry": 0.55, "Vzz_axis": "along c", "isotope": "191Ir", "quadrupole_coupling_size_MHz": 438, "highest_NQR_line_MHz": 230}, "Ir2": {"Vzz_1e21_V_per_m2": 15.7, "asymmetry": 0.14, "Vzz_axis": "along b", "isotope": "191Ir", "quadrupole_coupling_size_MHz": 310, "highest_NQR_line_MHz": 155}, "Ir3": {"Vzz_1e21_V_per_m2": 18.0, "asymmetry": 0.14, "Vzz_axis": "along b", "isotope": "191Ir", "quadrupole_coupling_size_MHz": 355, "highest_NQR_line_MHz": 178}, "B": {"Vzz_1e21_V_per_m2": 0.64, "asymmetry": 0.61, "isotope": "11B", "quadrupole_coupling_size_MHz": 0.63, "highest_NQR_line_MHz": 0.334}}}, "structure": {"cell": {"a": 5.558, "b": 10.099, "c": 11.354}, "sites": [["La", "8i", 0, 0, 0.3585], ["Ir", "4a", 0, 0, 0], ["Ir", "8e", 0.25, 0.25, 0], ["Ir", "8f", 0.25, 0.25, 0.25], ["B", "16m", 0, 0.1615, 0.1299]], "relaxed_in": "r²SCAN", "starting_structure": "a calculated one, made by putting other elements into a structure from the Materials Project or the Crystallography Open Database and relaxing it with the learned potential PET-OMat"}, "ground_state": {"method": "r²SCAN", "program": "dft", "energy_above_hull_meV_per_atom": 0, "magnetic_order": "none"}, "notes_on_the_results": {"notes": ["By Löwdin's projections in the DFT code, Ir1's d orbitals hold 7.82 electrons, and dxy + dx²−y² − (dxz + dyz)/2 − dz² is +0.02, with z along the axis of Vzz; Ir2's d orbitals hold 7.84 electrons, and dxy + dx²−y² − (dxz + dyz)/2 − dz² is −0.12, with z along the axis of Vzz; Ir3's d orbitals hold 7.80 electrons, and dxy + dx²−y² − (dxz + dyz)/2 − dz² is −0.34, with z along the axis of Vzz. These counts move charge from anions to cations, so they compare only between sites with like neighbours, and to about 0.03 electron. A positive imbalance makes Vzz more positive, but uneven p orbitals, which aren't counted, often outweigh it.", "The gradient at Ir1, Ir2 and Ir3 is less sure than the known error says.", "At La and B, a coarser mesh of k-points may change the gradient by up to a quarter, or by 0.04 × 10²¹ V/m² where it is small.", "Where the asymmetry is near 1, Vzz's sign and axis say little."]}, "run_times": {"this_property": ["r²SCAN single point with electric field gradients (11 atoms, 1,372 k-points): 27 s on 4 vCPUs (AMD EPYC).", "r²SCAN single point with electric field gradients on a coarser k-mesh as a check (11 atoms, 640 k-points): 34 s on 4 vCPUs (Intel Xeon).", "r²SCAN single point (11 atoms, 640 k-points): 13 s on 16 vCPUs (AMD EPYC).", "Together these used 7.5 vCPU-minutes."]}}